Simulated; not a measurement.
{"formula": "Ca3BiMn4O12", "space_group": "Pm", "property": "relaxed structure and formation energy", "method": {"name": "r²SCAN+U (U = 1.7 eV on Mn)", "program": "dft", "known_error": "On oxides and halides with a U in our tests, it missed measured formation enthalpies by 0.03 eV per atom and volumes by 1% on average. Its competing phases and elements may have used one too. Put on one zero, their energies agreed within 0.13 meV per atom in nine of ten, but about one magnetic run in fifty ended in another state."}, "notes": ["A learned potential took the relaxation's first steps, and DFT finished it. No distortion of lower symmetry was looked for, except any that an order of spins or orbitals brings, so the crystal may be unstable against one.", "The values with spin–orbit coupling rest on a further run, with no atom moved and the spins started along c. All the others leave it out. In our tests on four compounds of Pb, formation energies lay 0.12 eV per atom below measured enthalpies on average without the coupling, and 0.03 below with it.", "The hull is built from a list of measured and predicted phases of these elements, in the same method. Most of those were relaxed by a learned potential and then loosely by DFT, which in a few left the potential's cell as it was.", "The energies of the metals with a U, and of O₂, F₂ and Cl₂, each have a shift that is fitted to measured formation enthalpies.", "The states at the Fermi level are averaged over about 0.1 eV.", "A label such as Ca1 counts that element's sites, in the structure's order.", "The formation energy is relative to fcc Ca, rhombohedral Bi, Mn's fitted energy and O₂'s fitted energy.", "Our list of phases has no other structure of this formula, so none was compared.", "The relaxed crystal is itself among the listed phases, one from the Materials Project.", "r²SCAN+U can choose the wrong magnetic order, or give one to a crystal that really has none."], "caution": "Some of these results are doubtful; see the notes after them.", "values": {"formation_energy_eV_per_atom": -2.335, "energy_above_hull_meV_per_atom": 20, "band_gap_eV": 0.0, "states_at_fermi_level_per_eV_per_atom": 0.12, "unenhanced_sommerfeld_coefficient_mJ_per_K2_per_mol_of_atoms": 0.29, "density_g_per_cm3": 5.71, "volume_Å3_per_atom": 10.78, "magnetic_order": "ferromagnetic", "kind_of_order_is_decided_in_this_method": true, "net_moment_μB_per_formula_unit": 13.0, "formation_energy_with_spin_orbit_eV_per_atom": -2.31, "band_gap_with_spin_orbit_eV": 0.0, "states_at_fermi_level_with_spin_orbit_per_eV_per_atom": 0.12, "dimensions_of_bonding": 3, "is_polar": true, "nearest_neighbours_Å": {"Mn–O": 1.9, "Ca–O": 2.32, "Bi–O": 2.35}, "neighbours": {"Ca1, Ca2 and Ca3": "10 O (8 at 2.32 to 2.66 and 2 at 3.02 to 3.06 Å) [2 more O at 3.21 to 3.23 Å]", "Bi": "8 O at 2.35 to 2.61 Å [2 more O at 3.02 to 3.08 Å]", "Mn1 and Mn2": "6 O at 1.90 to 1.96 Å [MnO₆ octahedron]", "O1 and O2": "2 Mn at 1.90 Å (154° apart) and 4 Ca (2 at 2.32 to 2.42 and 2 at 3.03 to 3.06 Å)", "O3": "2 Mn at 1.95 Å (156° apart), 1 Ca at 2.34 Å and 1 Bi at 2.38 Å", "O4": "2 Mn at 1.95 Å (157° apart), 1 Bi at 2.35 Å and 2 Ca at 2.41 and 3.04 Å", "O5 and O8": "2 Mn at 1.93 to 1.94 Å (155 to 156° apart), 2 Ca at 2.35 to 2.62 Å and 1 Bi at 2.39 to 2.61 Å", "O6": "2 Mn at 1.92 and 1.93 Å (156° apart) and 3 Ca (1 at 2.35, 1 at 2.55 and 1 at 2.63 Å)", "O7": "2 Mn at 1.95 and 1.96 Å (155° apart), 2 Ca at 2.36 and 2.66 Å and 1 Bi at 2.50 Å"}, "shortest_distances_of_other_pairs_Å": {"Ca–Mn": 3.07, "Bi–Mn": 3.1, "Ca–Bi": 3.69, "Mn–Mn": 3.7, "Ca–Ca": 3.72}, "lowest_mixture_of_other_formulas": [{"formula": "Ca2Mn3O8", "space_group": "C2/m", "share_of_atoms": 0.65, "formation_energy_eV_per_atom": -2.432, "structure_is_from": "the Materials Project"}, {"formula": "CaBi2O4", "space_group": "C2/c", "share_of_atoms": 0.175, "formation_energy_eV_per_atom": -1.959, "structure_is_from": "the Materials Project"}, {"formula": "CaMn2O4", "space_group": "Pbcm", "share_of_atoms": 0.175, "formation_energy_eV_per_atom": -2.469}], "energy_above_that_mixture_meV_per_atom": 20}, "structure": {"cell": {"a": 5.32, "b": 7.525, "c": 5.385, "beta": 89.88}, "sites": [["Ca", "1a", 0, 0, 0], ["Ca", "1a", 0.4833, 0, 0.5007], ["Ca", "1b", 0.5004, 0.5, 0.5841], ["Bi", "1b", 0.9832, 0.5, 0.0901], ["Mn", "2c", 0.4903, 0.2459, 0.0407], ["Mn", "2c", 0.9933, 0.2458, 0.5441], ["O", "1a", 0.5668, 0, 0.062], ["O", "1a", 0.9152, 0, 0.5587], ["O", "1b", 0.0653, 0.5, 0.5239], ["O", "1b", 0.4196, 0.5, 0.0255], ["O", "2c", 0.201, 0.2123, 0.252], ["O", "2c", 0.2815, 0.2104, 0.7532], ["O", "2c", 0.706, 0.2909, 0.3268], ["O", "2c", 0.78, 0.2866, 0.8288]], "relaxed_in": "r²SCAN+U (U = 1.7 eV on Mn)", "before_relaxation": {"source": "a calculated one from the Materials Project", "space_group": "Pm", "cell": {"a": 5.412, "b": 7.661, "c": 5.491, "beta": 90.23}, "sites": [["Ca", "1a", 0, 0, 0], ["Ca", "1a", 0.4874, 0, 0.5017], ["Ca", "1b", 0.5006, 0.5, 0.5879], ["Bi", "1b", 0.985, 0.5, 0.0967], ["Mn", "2c", 0.4924, 0.2464, 0.0417], ["Mn", "2c", 0.9942, 0.2457, 0.5471], ["O", "1a", 0.5704, 0, 0.0672], ["O", "1a", 0.9144, 0, 0.5645], ["O", "1b", 0.0689, 0.5, 0.522], ["O", "1b", 0.4147, 0.5, 0.0251], ["O", "2c", 0.1959, 0.2135, 0.2483], ["O", "2c", 0.2898, 0.2104, 0.7492], ["O", "2c", 0.7031, 0.2928, 0.3328], ["O", "2c", 0.7882, 0.2896, 0.8371]]}}, "notes_on_the_results": {"notes": ["Through its 10 O, Ca1 shares faces with 2 Ca and 4 Mn, edges with 2 Ca, 2 Bi and 4 Mn, and corners with 8 Ca. Through its 10 O, Ca2 shares faces with 2 Ca and 4 Mn, edges with 4 Ca and 4 Mn, and corners with 4 Ca and 4 Bi. Through its 10 O, Ca3 shares faces with 1 Bi and 4 Mn, edges with 2 Ca, 2 Bi and 4 Mn, and corners with 8 Ca and 1 Bi. Through its 8 O, Bi shares faces with 1 Ca and 2 Mn, edges with 4 Ca and 4 Mn, and corners with 5 Ca and 2 Mn. Through its 6 O, Mn1 shares faces with 3 Ca, edges with 3 Ca and 2 Bi, and corners with 6 Mn (Mn–O–Mn 154 to 157°). Through its 6 O, Mn2 shares faces with 3 Ca and 1 Bi, edges with 3 Ca, and corners with 1 Bi and 6 Mn (Mn–O–Mn 154 to 156°).", "Occupations of the d shells' natural orbitals, out of 1 for each spin, with U = 1.7 eV on Mn: Mn1, majority 1.00, 0.99 × 2, 0.59, 0.56 and minority 0.27, 0.26, 0.12, 0.11 × 2; Mn2, majority 1.00, 0.99 × 2, 0.59, 0.56 and minority 0.26 × 2, 0.12 × 2, 0.11.", "The electrons with a U may settle in several states, and this is the lowest that a search found in this cell.", "The crystal comes out as a metal with its U, which suits insulators: a U favours moments, and an order of charges or orbitals that would open a gap can be missed."]}, "run_times": {"relaxation_and_ground_state": ["The learned potential PET-OMat, first guess at the structure, which DFT may not use (20 atoms): 12 s on 4 vCPUs (AMD EPYC).", "r²SCAN+U single point, 13 runs (20 atoms): from 17 s (24 k-points, spin-polarised, light settings) to 46 s (45 k-points, spin-polarised) on 4 vCPUs (AMD EPYC), summing to 6.5 min.", "r²SCAN+U single point, 41 runs (spin-polarised): from 17 s (20 atoms, 96 k-points, light settings) to 2.8 min (40 atoms, 200 k-points) on 16 vCPUs (AMD EPYC), summing to 29 min.", "r²SCAN+U search for the lowest filling of the orbitals, 2 runs (20 atoms, 12 k-points, spin-polarised, light settings): 21 to 40 s each on 4 vCPUs (AMD EPYC).", "r²SCAN+U relaxation, 10 runs (spin-polarised): from 71 s (20 atoms, 200 k-points, 6 steps) to 7.2 min (40 atoms, 200 k-points, 8 steps) on 16 vCPUs (AMD EPYC), summing to 26 min.", "r²SCAN+U single point with band energies, 2 runs (20 atoms, 400 k-points, spin-polarised): 90 s (bands at 45 k-points) and 2.2 min (bands at 301 k-points) on 16 vCPUs (AMD EPYC).", "r²SCAN+U single point with density of states (20 atoms, 108 k-points, 864-point k-mesh for the density of states, spin-polarised): 36 s on 16 vCPUs (AMD EPYC).", "r²SCAN+U+SOC single point with density of states (20 atoms, 108 k-points, 864-point k-mesh for the density of states): 11 min on 32 vCPUs (AMD EPYC).", "Together these used 22 vCPU-hours."]}}